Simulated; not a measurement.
{"formula": "(UO2)2(C2O4)(OH)2·2H2O", "space_group": "P-1", "property": "lattice thermal conductivity", "of": {"temperature_K": 600}, "method": {"name": "the phonons' Boltzmann equation with three-phonon, four-phonon and isotope scattering, and wave-like tunnelling between branches, on forces from r²SCAN+rVV10", "program": "The DFT code, phono3py 4.13 and FourPhonon 1.3, with our own scripts for the force constants", "known_error": "In our tests near 300 K, some in PBEsol, crystals that were too anharmonic for this method or had imaginary modes came out at 0.3 to 4 times the measured value."}, "notes": ["Wavevectors q are in the reciprocal axes of the conventional cell.", "The vibrations are calculated without spin–orbit coupling, which can shift them with such heavy atoms.", "The remaining notes are on the crystal's structure and ground state.", "Where empty 5f levels set the gap, that in r²SCAN+rVV10 can be far narrower than a hybrid functional's, and we haven't tested it against measurement.", "With spin–orbit coupling a gap in r²SCAN+rVV10 is usually too narrow, so it needn't be nearer the real one than the gap without."], "caution": "Some of these results are doubtful; see the notes after them.", "structure": {"cell": {"a": 5.465, "b": 6.027, "c": 7.703, "alpha": 85.43, "beta": 90.59, "gamma": 83.55}, "sites": [["U", "2i", 0.1363, 0.1539, 0.297], ["H", "2i", 0.0304, 0.647, 0.3149], ["H", "2i", 0.1453, 0.3984, 0.8478], ["H", "2i", 0.2955, 0.7498, 0.4993], ["C", "2i", 0.476, 0.1156, 0.9511], ["O", "2i", 0.0221, 0.467, 0.7601], ["O", "2i", 0.1151, 0.9165, 0.8276], ["O", "2i", 0.1251, 0.8038, 0.4651], ["O", "2i", 0.3282, 0.2576, 0.0205], ["O", "2i", 0.3797, 0.2402, 0.4232], ["O", "2i", 0.4165, 0.854, 0.189]], "relaxed_in": "r²SCAN+rVV10", "starting_structure": "a measured one from the Crystallography Open Database"}, "values": {"conductivity_W_per_m_K": null}, "ground_state": {"method": "r²SCAN+rVV10", "program": "dft", "energy_above_hull_meV_per_atom": 43, "magnetic_order": "none"}, "notes_on_the_results": {"notes": ["The conductivity isn't settled, since the calculation gives its phonons a mean width of 24.6% of their frequencies, counting none as over 100%, which is too wide for the method, whose limit is 8%. That width may be the method's error, since the crystal has stiff bonds, with phonons up to 3554 cm⁻¹, and where such bonds swing, as in a molecular ion, this method can overstate four-phonon scattering. Without four-phonon scattering, whose calculated rates are unsure once they are so high, the mean width would be 5.3%. The fitted force constants give no imaginary phonon.", "Much of the heat would pass by tunnelling between modes, which this method overestimates in a crystal of weakly bound layers, chains or molecules. The solution itself came to 1.63 W/(m K), as a mean over directions. That and the figures below may be far off, and count as no values. In our tests, crystals that were too anharmonic mostly came out at 0.4 to 0.9 times their measured conductivities, but CuI at 4 times. The force constants were fitted to the forces in 142 randomly displaced supercells, with Born charges found by perturbation theory with r²SCAN.", "By direction, the solution came to 1.84 W/(m K) along a, 1.23 along b and 1.82 along c, and its principal values are 1.03, 1.74 and 2.10. The lowest lies 30° from the normal to a and c. The lowest isn't settled, since much of it is tunnelling between modes, which this method overestimates across weakly bound layers or chains. The middle principal value, 1.74, may be too high, since 51% of it is tunnelling between modes, which this method overestimates across weakly bound chains or molecules.", "The heat capacity is 2.77 MJ/(m³ K). In displacements as large as classical thermal motion's, the cubic forces are 25% of the harmonic ones. The strongest bonds set that figure, which says little of a loosely held atom. Over all the modes, most of which carry little heat, the phonons' widths are on average 24.6% of their frequencies, and would be 5.3% without four-phonon scattering. Four-phonon collisions make 43% of the scattering of those that carry the heat.", "Half of the heat is carried by phonons below 36 cm⁻¹, and nine tenths below 98, in a spectrum that reaches 3554 and whose widest gap runs from 1704 to 3093. Half is carried by free paths of over 7.0 nm, in modes that hold 0.67% of the heat capacity. Half is carried by phonons that are faster than 2.0 km/s, and half by those that live longer than 3.1 ps. These medians follow whichever modes still carry the heat, so more scattering can raise them.", "By frequency, in steps of 25 cm⁻¹ from zero, the shares of the heat are 30, 41, 11, 9, 2, 1, 1, 1 and 1%, with 4% above 225. By branch, counted from the lowest at each wavevector, the first 6 carry 25, 29, 23, 4, 8 and 1%, and the other 60 together 10%.", "These are the 8 modes with the largest shares of the heat on this mesh of 315 wavevectors, each with its number of equivalent wavevectors, its frequency, speed and lifetime, and their joint share: branch 3 at q = (1/9, 0, 0), ×2, 24 cm⁻¹, 4.1 km/s, 11 ps, 5.0%; branch 3 at q = (0, 1/7, 0), ×2, 26 cm⁻¹, 3.2 km/s, 7.7 ps, 2.6%; branch 2 at q = (1/9, 0, 1/5), ×2, 24 cm⁻¹, 3.6 km/s, 6.5 ps, 2.4%; branch 3 at q = (0, 0, 1/5), ×2, 37 cm⁻¹, 4.0 km/s, 4.0 ps, 2.4%; branch 2 at q = (0, 0, 1/5), ×2, 20 cm⁻¹, 2.7 km/s, 7.7 ps, 2.2%; branch 2 at q = (1/9, 0, 0), ×2, 19 cm⁻¹, 2.7 km/s, 8.9 ps, 1.8%; branch 1 at q = (1/9, 0, 0), ×2, 11 cm⁻¹, 1.9 km/s, 18 ps, 1.7%; branch 3 at q = (0, 1/7, 1/5), ×2, 42 cm⁻¹, 3.8 km/s, 3.7 ps, 1.7%. The modes nearest Γ also stand for the longer waves that the mesh misses, so their shares, and those of the lowest frequencies, depend on the mesh. The four-phonon rates are sampled at random, so the lifetime and share of a mode that is scattered mostly that way can be far off.", "It would be 35% higher without four-phonon scattering, the same with one isotope of each element, and the same by relaxation times, which treat every collision as resisting the flow. Tunnelling between modes gives 64% of it, or 1.0 W/(m K), which is left out of the shares of the heat above. Our own correction for the longest sound waves, which phono3py's mesh samples poorly, gives 6% of the conductivity. In grains of 100 nm, whose walls scatter every phonon, it is 1.56 W/(m K), or 96% as much. That includes 1.0 W/(m K) of tunnelling, which was calculated again with the walls' scattering added to the modes' widths. Of the heat in those grains, tunnelling aside, half is carried below 38 cm⁻¹ and nine tenths below 109, and the lowest three branches carry 75%. Tunnelling isn't calculated again for the mean values without four-phonon scattering and with one isotope of each element, but is held at 1.0 W/(m K).", "By the fitted force constants, the lowest optical mode at Γ is 66 cm⁻¹, with 75% of its kinetic energy on U and 25% on O; and the lowest mode of the waves that double the cell, at q = (0, 1/2, 0), is 24 cm⁻¹, with 72% of its kinetic energy on U and 24% on O. Under 40 cm⁻¹ the fit can be off by tens of cm⁻¹, and can hide a weak instability. A mode can be low because its atoms are heavy, so these shares needn't show which atom is held most loosely.", "At 600 K its phonons are strongly damped. Heat then also shifts their frequencies, which is left out, and can change the value by a third or more. The widths and the four-phonon share may be too high, and the conductivity too low, since the crystal has stiff bonds, with phonons up to 3554 cm⁻¹, and where such bonds swing, as in a molecular ion, this method can overstate four-phonon scattering. Hydrogen's zero-point motion is large, and its effect on the force constants is left out. In our test, r²SCAN gave LiH 1.5 times its measured conductivity, and NaH 3 times a pressed pellet's.", "A separate calculation of its harmonic spectrum, by frozen waves, found no imaginary mode at its own wavevectors."]}, "run_times": {"this_property": ["Drawing of randomly displaced supercells: 5 s on 4 vCPUs (Intel Xeon).", "r²SCAN+rVV10 single point, 146 runs: from 7 s (66 atoms, 4 k-points) to 38 s (110 atoms, 6 k-points) on 16 vCPUs, summing to 40 min.", "r²SCAN DFPT permittivity and Born charges with their ground state (22 atoms, 60 k-points, 96-point k-mesh for the field's response in a reduced basis, 192-point k-mesh for the sum of the electric susceptibility): 5.3 min on 16 vCPUs (Intel Xeon).", "phono3py and FourPhonon, phonon Boltzmann transport with three-phonon scattering and randomly sampled four-phonon processes, after a fit of force constants to given forces (22 atoms, 315 three-phonon q-points): 16 min on 16 vCPUs (AMD EPYC).", "Together these used 16 vCPU-hours."]}}